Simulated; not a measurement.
{"formula": "LiGaS2", "space_group": "Pna2_1", "property": "relaxed structure and ground state", "method": {"name": "LAK", "program": "VASP 6.6.1", "in_general": "The crystal is relaxed with density functional theory in VASP, a plane-wave PAW code, using LAK, a meta-GGA functional, with spin. DFT starts from a learned potential's guess (PET-MAD or PET-OMat) where that lies near the starting structure, and from the starting structure too where the guess goes far. A few collinear magnetic orders are tried wherever a moment survives, and the relaxation keeps the starting symmetry unless such an order lowers it. All this is at 0 K, for perfectly ordered crystals, without zero-point energy, spin–orbit coupling, a Hubbard U or long-range dispersion forces. VASP gives the energies, forces and stresses, and our own optimiser moves the atoms and the cell, with the stress corrected for the finite cutoff."}, "structure": {"cell": {"a": 6.587, "b": 7.881, "c": 6.294}, "sites": [["Li", "4a", 0.0872, 0.1227, 0], ["Ga", "4a", 0.0744, 0.6261, 0.0022], ["S", "4a", 0.067, 0.6172, 0.3687], ["S", "4a", 0.0936, 0.135, 0.3878]], "relaxed_in": "LAK", "starting_structure": "a measured one from the Crystallography Open Database", "before_relaxation": {"space_group": "Pna2_1", "cell": {"a": 6.513, "b": 7.863, "c": 6.218}, "sites": [["Li", "4a", 0.083, 0.123, 0], ["Ga", "4a", 0.0735, 0.626, 0.0068], ["S", "4a", 0.0662, 0.6164, 0.3734], ["S", "4a", 0.0944, 0.1367, 0.392]]}}, "values": {"volume_Å3_per_atom": 20.42, "density_g_per_cm3": 2.86, "formation_energy_eV_per_atom": -1.252, "band_gap_eV": 3.91, "least_direct_gap_eV": 3.91, "magnetic_order": "none"}, "measured": ["Measured at an unlisted temperature: a = 6.513 Å, b = 7.863 Å and c = 6.218 Å (Isaenko et al., Crystal Research and Technology 38, 379, 2003; COD 1531588). The relaxed volume is 2.6% larger. In the measured cell, the relaxed fractional coordinates put every atom within 0.04 Å of its measured place."], "notes_on_the_results": {"notes": ["Relaxed LiGaS₂: space group Pna2_1, 16 atoms in the primitive cell, 20.42 Å³ per atom, 2.86 g/cm³", "Neighbours: Li has 4 S at 2.42 to 2.46 Å [LiS₄ tetrahedron, angles 107 to 113°]. Ga has 4 S (1 at 2.29, 2 at 2.30 and 1 at 2.31 Å) [GaS₄ tetrahedron]. S1 has 2 Ga at 2.29 and 2.31 Å and 2 Li at 2.42 and 2.43 Å. S2 has 2 Ga at 2.30 Å and 2 Li at 2.44 and 2.46 Å. The shortest Li–Ga distance is 3.76 Å, Ga–Ga 3.83 Å and Li–Li 3.86 Å.", "Formation energy: −1.252 eV per atom, from bcc Li (space group Im-3m), α-Ga (space group Cmce) and orthorhombic S₈ (space group Fddd).", "Magnetism: no moments survive from a start with parallel spins.", "Band gap (LAK): 3.91 eV, direct, at Γ."]}, "run_times": {"this_calculation": ["VASP, LAK single point, 2 runs (16 atoms): 4.4 min (72 k-points) and 4.8 min (3×3×3 k-mesh, spin-polarised, light settings) on 4 vCPUs (Intel Xeon).", "The learned potential PET-OMat, finite-difference Hessian to precondition DFT's relaxation (16 atoms): 9 s on 4 vCPUs (AMD EPYC).", "VASP, LAK relaxation (16 atoms, 3×3×3 k-mesh, 5 steps): 8.3 min on 16 vCPUs (AMD EPYC).", "VASP, LAK single point with band energies (16 atoms, 36 k-points, bands at 59 k-points): 5.8 min on 16 vCPUs (AMD EPYC).", "Together these used 4.4 vCPU-hours."]}}